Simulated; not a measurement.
{"step": "RhF3* → RhF2* + F*", "covered_by": "Cl*, 3 in the cell, or 3.0 a nm²", "face": "RhAl(110)", "about": "Part of a network of reactions for the thermal atomic layer deposition of RhAl on itself. The slab was cut from the crystal at rev-vdW-DF2's lattice (a = 2.990 Å), and is 6.4 Å thick, with its lowest 50% of atoms held and Al and Rh outermost. In rev-vdW-DF2 it had the lowest surface energy of 8 endings of 5 low-index faces that aren't polar, each in its smallest cell, at chemical potentials midway between those of the film's equilibria with its two neighbouring solids. In rev-vdW-DF2's tests of this slab with Cl, CO and an adatom, a finer k-mesh than the energies' moved an energy of adsorption by up to 0.04 eV (2.3%), a wider cell (where the site was the same) by 0.009 eV (0.5%), and more held layers by 0.06 eV (3.7%), where the percentages are of those energies' mean size.", "method": "Plane-wave PAW DFT in our DFT code. rev-vdW-DF2 made the structures and vibrations, from starts that learned potentials proposed, and r²SCAN+rVV10, optB88-vdW and RPBE are single points on those structures. optB88-vdW is close kin to rev-vdW-DF2, so their agreement shows little. RPBE has no dispersion, so it binds large fragments too weakly, to the slab and to each other. A star marks what is adsorbed. Energies are electronic, with no zero-point energy unless they say so. PET-MAD ran with D3 dispersion. The slab is Al32Rh32, with its lowest 32 atoms held, in a cell of 1.01 nm² by 22.5 Å, with a dipole correction. Its k-mesh is 2×2 shifted for structures and 3×3 for energies, which are extrapolated from a Gaussian smearing of 0.2 eV. Each energy had a search for lower electronic states. rev-vdW-DF2's also tested for a magnet, and the other methods have spin only where it found one. In a bond or a structure the slab's atoms are marked (s) and the layer's (l), and z is from the slab's highest atom under the layer alone. Atoms count as bonded within 1.22 times the sum of their covalent radii plus 0.1 Å, and hollows of different stacking aren't told apart. Wavenumbers are with the slab held still, so by the reduced mass the stretch of a bond to one of its atoms is too low, by up to about half where that atom is much the lighter. The layer is held still too, so the stretch of a heavy atom's bond to one of its light atoms can be several times too low. The layer's copies are spectators, and whatever the equation names is added to them. Every structure has that same count, which stay whole on the slab but are arranged anew, and its energy is taken against the layer alone, as its own search arranged it, which needn't be the lowest way. What is added can squeeze the spectators into the rest of a small cell, which can cost more than on a wide face at this coverage. Only a metal atom that is added, bare or in a complex, may bond to spectators, and not if one of its ligands is their like. Any other bond to one counts as another species, and so as another step. Whether such a layer would form, or last at a process's temperature, isn't tested here. Each reactant and product is at its lowest found, in a cell of its own with the whole layer.", "the_layer_alone_in_rev-vdW-DF2": {"copies_by_their_bonds": {"Cl to 1 Al and 2 Rh": 3}}, "search": "The learned potential PET-MAD began 18 scans and 40 guesses with the bonds half made, tried tops in 64 further arrangements of the spectators, and refined the lowest. DFT tried 3 of its lowest paths, and a lower one may exist. Moves between sites, of the spectators too, are taken to be faster than the step.", "known_errors": ["Against 15 barriers of small molecules on Ru, Rh, Ir and NiAl, derived from measurements (three are those of functionals that match molecular beams, one of them RPBE), the mean absolute error was 0.41 eV (46% of the mean size) in rev-vdW-DF2, 0.50 (55%) in r²SCAN+rVV10, 0.35 (39%) in optB88-vdW and 0.16 (18%) in RPBE. On average rev-vdW-DF2 put the 7 from the gas 0.56 eV (77%) too low, the 5 splittings on the surface 0.29 eV (31%) too low and the 3 recombinations 0.28 eV (22%) too high. In rev-vdW-DF2, 29 differences between them of over 0.2 eV (0.87 on average) were 58% off, and 86% had the right sign. So rev-vdW-DF2 missed our pass mark (0.2 eV and 25%, with differences under 50% off and 85% right in sign). RPBE met it. Trends between faces are barely tested. No measured case had a halogen, a precursor or a large ligand, or was on Mo or a silicide.", "In all 26 whole reactions that were checked against tabulated enthalpies (of metal halides, carbonyls and RuO₄), all four methods put the way from the gaseous precursor to the film too far uphill, by a mean 1.6 to 1.9 eV a molecule (47% to 57% of the mean size). Their spread doesn't show this error, and how it's shared among the steps is unknown.", "That check is of clean faces. Among spectators only two values were checked, water's binding among O on Ru and CO's barrier to burning among O on Rh (with 0.44 of a layer, against the measured 0.5), and the mean absolute error was 0.18 eV (20% of the mean size) in rev-vdW-DF2, 0.33 (37%) in r²SCAN+rVV10, 0.18 (21%) in optB88-vdW and 0.27 (30%) in RPBE. These are too few for a pass.", "A lower arrangement may exist. A fragment that is no step's reactant has seldom had such a start.", "Of 161 random states and tops on covered faces, a search twice as long from another seed found one lower by over 0.1 eV for 29 (18%), by 1.12 eV at most, and only a higher one for 25. It found one for 1 of the 2 that had none.", "In 14 random cases with no spin in the narrower cells, VASP's r²SCAN+rVV10 gave the saddles' heights over their two ends within 0.008 eV of this program's on average (1.0% of their mean size), and 0.04 eV at worst."], "outcome": "The top is a saddle that was converged on DFT's forces, with a negative curvature along its mode. DFT relaxations from its two sides gave the structures before and after it. Those could stop at 0.05 eV/Å, so either may be a shelf and no true minimum. The saddle's mode hardly changes the reacting Rh–F distance, so it's mainly another motion, such as a turn, a slide or an approach to the slab.", "top_above_the_reactants_eV": {"covered": {"rev-vdW-DF2": 0.4, "r²SCAN+rVV10": 0.38, "optB88-vdW": 0.38, "RPBE": 0.25, "range": "0.15 eV, 43% of their mean size (0.02 eV without RPBE)"}}, "top_above_the_products_eV": {"covered": {"rev-vdW-DF2": 0.73, "r²SCAN+rVV10": 0.74, "optB88-vdW": 0.66, "RPBE": 0.67, "range": "0.08 eV, 11% of their mean size (0.08 eV without RPBE)"}, "clean": {"r²SCAN+rVV10": 1.15, "optB88-vdW": 1.44, "RPBE": 1.46}}, "reaction_energy_eV": {"covered": {"rev-vdW-DF2": -0.33, "r²SCAN+rVV10": -0.36, "optB88-vdW": -0.28, "RPBE": -0.42, "range": "0.14 eV, 40% of their mean size (0.08 eV without RPBE)", "signs": "agree"}}, "rise_of_the_top_from_the_clean_face_eV": {"r²SCAN+rVV10": -0.74, "optB88-vdW": -0.96, "RPBE": -0.82, "signs": "agree"}, "rates": {"about": "By transition-state theory, at kT/h over the highest in free energy of the top and the two sides, with no tunnelling, diffusion or count of equivalent paths. Where two fragments meet, a constant is per site, and is to be multiplied by both coverages. The adsorbate's atoms vibrate harmonically on a rigid slab, with imaginary modes and those under 50 cm⁻¹ raised to that, which understates the entropy of what is loosely bound. They leave out the layer's own vibrations and the entropy of its arrangements.", "°C": [200, 300, 400], "forward": {"rev-vdW-DF2_zero_point_change_to_the_top_eV": -0.04, "rev-vdW-DF2_prefactor_over_the_top_at_300_°C_per_s": "6.4e+13", "log10_rate_constant_per_s": {"rev-vdW-DF2": [9.9, 10.6, 11.1], "r²SCAN+rVV10": [10.1, 10.8, 11.3], "optB88-vdW": [10.1, 10.8, 11.3], "RPBE": [11.5, 12.0, 12.3], "range": [1.6, 1.4, 1.2], "range_without_RPBE": [0.2, 0.2, 0.2]}}, "backward": {"rev-vdW-DF2_zero_point_change_to_the_top_eV": -0.03, "rev-vdW-DF2_prefactor_over_the_top_at_300_°C_per_s": "5.7e+12", "log10_rate_constant_per_s": {"rev-vdW-DF2": [5.2, 6.5, 7.5], "r²SCAN+rVV10": [5.1, 6.5, 7.4], "optB88-vdW": [6.0, 7.2, 8.0], "RPBE": [5.8, 7.1, 7.9], "range": [0.9, 0.7, 0.6], "range_without_RPBE": [0.9, 0.7, 0.6]}}}, "in_rev-vdW-DF2": {"apart": {"RhF3*": "Rh to 2 Al and 1 Rh; F to 1 Al (×3); Rh to a spectator's Cl", "RhF2*": "Rh to 2 Al and 2 Rh; F to 1 Al (×2)", "F*": "F to 1 Al"}, "along_the_path": {"before": {"eV_against_the_top_on_the_structures_mesh": -0.33, "parting_Rh1–F4_Å": 2.1, "bonded": "Rh to 2 Al and 1 Rh; F to 1 Al (×3); Rh to a spectator's Cl"}, "top": {"eV_against_the_top_on_the_structures_mesh": 0.0, "parting_Rh1–F4_Å": 3.94, "bonded": "Rh to 2 Al and 1 Rh; F to 1 Al (×3); Rh to a spectator's Cl"}, "after": {"eV_against_the_top_on_the_structures_mesh": -0.81, "parting_Rh1–F4_Å": 4.2, "bonded": "Rh to 2 Al and 1 Rh; F to 1 Al (×3); Rh to a spectator's Cl"}}, "at_the_top": {"bonds_to_the_slab_Å": {"Rh1–Rh(s)": [2.52], "Rh1–Al(s)": [2.56, 2.99], "F2–Al(s)": [1.75], "F3–Al(s)": [1.79], "F4–Al(s)": [1.72]}, "own_bonds_Å": {"Rh1–F3": 2.14}, "bader_charge_e": -2.25, "bader_charges_e": {"Rh1": 0.26, "F2": -0.83, "F3": -0.82, "F4": -0.86}, "work_function_eV": {"the_layer_alone": 5.12, "with_it": 5.59}, "moment_of_the_cell_μB": 0.97, "wavenumbers_cm-1": "11 71 98 101 102 142 155 166 329 430 478 524", "to_the_nearest_spectators_Å": ["Rh1–Cl(l) 2.29", "F4–Cl(l) 3.26", "F3–Cl(l) 3.28"], "structure_Å": "Rh1 0.00 0.00 2.09; F2 2.43 0.04 2.21; F3 0.07 -2.14 2.04; F4 -3.91 0.05 1.66; Al(s) 0.09 -2.37 0.27; Al(s) 2.01 -0.05 0.51; Rh(s) -0.76 0.03 -0.31; Al(s) -3.22 -0.03 0.09; Cl(l) -0.23 2.28 2.13; Cl(l) -4.12 -3.21 1.77; Cl(l) 2.65 -4.15 1.76"}}, "notes": ["Past the top further bonds part, to give RhF* + 2 F*, so the path doesn't end at the equation's products."], "doubts": ["Some of these results are doubtful; see the notes after them."], "notes_on_the_results": {"doubts": ["On a rigid slab the saddle has no imaginary mode, so its lowest one is left out of the rates."]}, "run_times": ["a search for a fragment's layers with the learned potential PET-MAD (80 atoms): 2,173 s on 16 vCPUs (AMD EPYC).", "anneals by molecular dynamics, and relaxations with a learned potential, and not DFT (67 atoms): 84 s on one shared H100.", "relaxations with a learned potential, and not DFT (67 atoms): 3 s on one shared H100.", "rev-vdW-DF2 relaxation of a slab in our DFT code, 5 runs (67 atoms): 34 to 51 s each on 16 vCPUs (AMD EPYC, Intel Xeon).", "rev-vdW-DF2 single point on a slab in our DFT code, with a search for lower electronic states, 3 runs (67 to 71 atoms): 15 to 220 s each on 16 vCPUs (AMD EPYC).", "a search for a fragment's poses with the learned potential PET-MAD (68 atoms): 336 s on 16 vCPUs (AMD EPYC).", "a search for a step's saddles with the learned potential PET-MAD, 2 runs (68 to 71 atoms): 357 to 1,006 s each on 16 vCPUs (AMD EPYC).", "a search for a fragment's poses among spectators with the learned potential PET-MAD (71 atoms): 247 s on 16 vCPUs (Intel Xeon).", "rev-vdW-DF2 search for a saddle and its ends in our DFT code, with the learned potential PET-MAD choosing the steps (71 atoms): 4,066 s on 16 vCPUs (Intel Xeon).", "r²SCAN+rVV10 single point on a slab in our DFT code, with a search for lower electronic states, 2 runs (67 to 71 atoms): 130 to 181 s each on 16 vCPUs (AMD EPYC).", "optB88-vdW single point on a slab in our DFT code, with a search for lower electronic states, 2 runs (67 to 71 atoms): 51 to 244 s each on 16 vCPUs (Intel Xeon).", "RPBE single point on a slab in our DFT code, with a search for lower electronic states, 2 runs (67 to 71 atoms): 29 to 120 s each on 16 vCPUs (AMD EPYC, Intel Xeon).", "rev-vdW-DF2 force constants of an adsorbate by finite differences in our DFT code (71 atoms): 610 s on 16 vCPUs (Intel Xeon)."]}